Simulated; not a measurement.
{"material": "R3m NiS(11-20) on P4/nmm Ta₂Se(001)", "family": "joints between two conductors", "design": {"substrate": "Ta2Se", "film": "NiS", "fit": 1}, "method": "One abrupt interface between two stoichiometric slabs in vacuum, at 0 K, with the film strained to the substrate. Each crystal was relaxed beforehand in r²SCAN+rVV10 in VASP. The learned potential PET-MAD ranked its faces and endings, and with D3 chose the arrangement, and but for a ferromagnet set the film's thinning and inner displacements and each slab's far face, which DFT holds as they are. r²SCAN+rVV10 in our DFT code (PAW, 480 eV, dipole correction) relaxed up to 6 Å on each side of the interface, and the same atoms of each slab alone, for up to three pairs of endings. The values are those of the pair with the highest work of separation less what its two cuts cost in the potential.", "check_against_measurements": {"summary": "The works were compared with published values for 30 pairs. The 6 pairs of solid elements, whose values rest on estimated surface energies, were 0.27 J/m² off (root mean square), but the 24 of a metal on a carbide, nitride or boride, mostly measured as liquid drops and then raised by 28% (the median by which the solid metals' calculated surface energies exceed their liquids' measured surface tensions), were 1.3 J/m² too high on average, and their differences hardly beat predicting none (1.15 against 1.26 J/m²). The work functions of 41 faces, nearly all of elements, were 0.31 eV off, and 0.11 eV too low on average. Works between other compounds, and the distance, are unchecked. About a fifth of the library was added after this comparison: most of its magnets, ordered alloys and semimetals, every crystal of over 24 atoms, and those with Pr, Nd or a noble gas.", "properties": {"work of separation": {"bar": "missed, with an error in a change of 1.18 J/m², against a bar of 0.45 and 1.44 for predicting no change", "least_change_taken_as_resolved": "1.45 J/m²"}, "contact potential": {"bar": "missed, with an error in a change of 0.41 eV, against a bar of 0.30 and 0.82 for predicting no change", "least_change_taken_as_resolved": "0.45 eV"}}}, "known_limit": "Where a line on other endings gives only their values, their warnings weren't printed. Such an ending may have a field, charge in its bands, next to no gap or rearranged atoms, as about half of those in a test of junctions did.", "warnings": ["Nothing tests whether the two crystals would react, or whether this interface could be grown. Other faces, endings or oxygen contents can give very different values."], "substrate": {"formula": "Ta2Se", "space_group": "P4/nmm", "lattice_lengths_A": [3.366, 3.366, 9.98], "face": "(001)", "cells_in_the_ending": 1, "outer_planes_before_relaxing": "Se, Ta at 1.2 Å, Ta at 2.8 Å", "bare_work_function_eV": 3.74}, "film": {"formula": "NiS", "space_group": "R3m", "lattice_lengths_A": [9.471, 9.471, 3.118], "face": "(11-20)", "cells_in_the_ending": 1, "outer_planes_before_relaxing": "S, Ni at 0.3 Å, NiS at 1.6 Å, Ni at 2.8 Å", "bare_work_function_eV": 5.75}, "fit": "4 cells of NiS(11-20) on 6 of Ta₂Se(001), with [1-10-4] along [100], in 68.0 Å² and 144 atoms; the film is strained by +3.8% and −3.9% in the plane and +0.6% along its normal", "values": {"work_of_separation_J_per_m2": 0.51, "shortest_distance_across_A": 2.98, "contact_potential_eV": 2.0}, "standard_errors": {}, "definitions": {"work_of_separation_J_per_m2": "The energy to part the interface into two relaxed slabs, with the film still strained.", "shortest_distance_across_A": "The shortest distance between an atom of the substrate and one of the film.", "contact_potential_eV": "The film's work function less the substrate's, on the bare faces that join."}, "search": ["the learned potential PET-MAD, with D3's dispersion, relaxed 30 placings of 3 pairs of endings, and has a work of separation of 0.53 J/m² for this one", "Ta₂Se ends, before relaxing and in one cell of its face, in Se, Ta at 1.2 Å, Ta at 2.8 Å", "NiS ends, before relaxing and in one cell of its face, in S, Ni at 0.3 Å, NiS at 1.6 Å, Ni at 2.8 Å"], "other_endings": ["in the same DFT with NiS ending in Ni, S at 0.3 Å, S at 1.9 Å, Ni at 2.2 Å, which ranks 0.18 J/m² behind: contact potential +1.82 eV and work of separation 0.49 J/m²", "in the same DFT with NiS ending in NiS, Ni at 1.2 Å, S at 1.6 Å, which ranks 0.28 J/m² behind: contact potential +1.56 eV and work of separation 0.32 J/m²"], "bonding": "shortest distance across 2.98 Å (S–Se, the film's atom first); contacts within 1.17 times their covalent radii and 0.7 Å of both atoms' shortest: none", "structure": {"cell_A": [[6.733, 0.0, 0.0], [0.0, 10.099, 0.0], [0.0, 0.0, 48.0]], "symbols": "Se Ta Ta Ta Ta Se Se Ta Ta Ta Ta Se Se Ta Ta Ta Ta Se Se Ta Ta Ta Ta Se Se Ta Ta Ta Ta Se Se Ta Ta Ta Ta Se Se Ta Ta Ta Ta Se Se Ta Ta Ta Ta Se Se Ta Ta Ta Ta Se Se Ta Ta Ta Ta Se Se Ta Ta Ta Ta Se Se Ta Ta Ta Ta Se S Ni Ni S Ni S S Ni Ni S Ni S S Ni Ni S Ni S S Ni Ni S Ni S S Ni Ni S Ni S S Ni Ni S Ni S S Ni Ni S Ni S S Ni Ni S Ni S S Ni Ni S Ni S S Ni Ni S Ni S S Ni Ni S Ni S S Ni Ni S Ni S", "substrate_atoms": 72, "positions_from_the_learned_potential_A": [[6.73, 1.69, 7.41], [1.68, 10.1, 8.62], [0.0, 1.68, 10.22], [1.68, 0.0, 11.74], [0.0, 1.68, 13.37], [1.68, 0.0, 14.58], [0.0, 1.68, 17.36], [1.68, 0.0, 18.57], [0.0, 1.68, 20.2], [1.69, 10.1, 21.71], [0.0, 1.69, 23.33], [1.67, 10.1, 24.54], [6.73, 5.05, 7.41], [1.68, 3.36, 8.62], [0.0, 5.05, 10.22], [1.68, 3.37, 11.74], [0.0, 5.05, 13.37], [1.68, 3.37, 14.58], [0.0, 5.05, 17.36], [1.68, 3.37, 18.57], [0.0, 5.05, 20.2], [1.68, 3.37, 21.71], [0.0, 5.05, 23.33], [1.69, 3.37, 24.5], [6.73, 8.42, 7.41], [1.68, 6.73, 8.62], [0.0, 8.42, 10.22], [1.68, 6.73, 11.74], [0.0, 8.42, 13.37], [1.68, 6.73, 14.58], [0.0, 8.42, 17.36], [1.68, 6.73, 18.57], [0.0, 8.42, 20.2], [1.68, 6.73, 21.73], [0.01, 8.41, 23.33], [1.69, 6.73, 24.6], [3.36, 1.69, 7.41], [5.05, 10.1, 8.62], [3.37, 1.68, 10.22], [5.05, 0.0, 11.74], [3.37, 1.68, 13.37], [5.05, 0.0, 14.58], [3.37, 1.68, 17.36], [5.05, 0.0, 18.57], [3.37, 1.68, 20.2], [5.05, 10.1, 21.71], [3.37, 1.68, 23.34], [5.07, 0.01, 24.53], [3.36, 5.05, 7.41], [5.05, 3.36, 8.62], [3.37, 5.05, 10.22], [5.05, 3.37, 11.74], [3.37, 5.05, 13.37], [5.05, 3.37, 14.58], [3.37, 5.05, 17.36], [5.05, 3.37, 18.57], [3.37, 5.05, 20.2], [5.05, 3.37, 21.72], [3.36, 5.05, 23.33], [5.05, 3.38, 24.59], [3.36, 8.42, 7.41], [5.05, 6.73, 8.62], [3.37, 8.42, 10.22], [5.05, 6.73, 11.74], [3.37, 8.42, 13.37], [5.05, 6.73, 14.58], [3.37, 8.42, 17.36], [5.05, 6.73, 18.57], [3.37, 8.42, 20.2], [5.05, 6.73, 21.69], [3.35, 8.42, 23.34], [5.05, 6.74, 24.46], [3.79, 9.08, 40.59], [0.15, 2.02, 39.8], [4.86, 9.01, 38.66], [6.68, 0.06, 38.96], [6.45, 2.94, 37.33], [3.64, 10.08, 37.09], [0.22, 0.03, 35.54], [4.73, 0.37, 35.19], [6.5, 1.65, 33.93], [2.98, 0.89, 33.93], [4.73, 0.37, 32.67], [0.21, 0.03, 32.31], [3.68, 0.01, 30.73], [6.42, 2.98, 30.54], [4.88, 8.96, 29.18], [6.66, 0.08, 28.88], [0.13, 2.03, 28.0], [3.75, 9.05, 27.25], [2.1, 1.5, 40.59], [5.2, 4.54, 39.8], [3.18, 1.43, 38.66], [4.99, 2.58, 38.96], [4.77, 5.46, 37.33], [1.96, 2.5, 37.09], [5.27, 2.56, 35.54], [3.04, 2.9, 35.19], [4.82, 4.18, 33.93], [1.29, 3.41, 33.93], [3.04, 2.9, 32.67], [5.25, 2.57, 32.32], [1.91, 2.48, 30.8], [4.8, 5.42, 30.55], [3.16, 1.51, 29.23], [4.99, 2.6, 28.89], [5.18, 4.57, 28.04], [2.13, 1.56, 27.31], [0.42, 4.03, 40.59], [3.51, 7.07, 39.8], [1.49, 3.96, 38.66], [3.31, 5.11, 38.96], [3.09, 7.98, 37.33], [0.27, 5.03, 37.09], [3.58, 5.08, 35.54], [1.36, 5.42, 35.19], [3.14, 6.7, 33.93], [6.34, 5.94, 33.93], [1.36, 5.42, 32.67], [3.57, 5.08, 32.32], [0.31, 5.04, 30.76], [3.06, 8.04, 30.54], [1.52, 3.91, 29.2], [3.3, 5.11, 28.93], [3.47, 7.05, 28.03], [0.41, 4.07, 27.3], [5.47, 6.55, 40.59], [1.83, 9.59, 39.8], [6.54, 6.48, 38.66], [1.63, 7.63, 38.96], [1.4, 0.41, 37.33], [5.32, 7.55, 37.09], [1.9, 7.61, 35.54], [6.41, 7.95, 35.19], [1.45, 9.23, 33.93], [4.66, 8.46, 33.93], [6.41, 7.95, 32.67], [1.89, 7.62, 32.32], [5.27, 7.54, 30.8], [1.42, 0.37, 30.52], [6.54, 6.55, 29.27], [1.62, 7.66, 28.9], [1.81, 9.62, 28.02], [5.48, 6.61, 27.37]], "relaxed_positions_A": [[6.73, 1.69, 7.41], [1.68, 10.1, 8.62], [0.0, 1.68, 10.22], [1.68, 0.0, 11.74], [0.0, 1.68, 13.37], [1.68, 0.0, 14.58], [0.0, 1.68, 17.36], [1.68, 0.0, 18.57], [0.0, 1.68, 20.2], [1.69, 10.1, 21.72], [0.01, 1.69, 23.35], [1.68, 10.1, 24.57], [6.73, 5.05, 7.41], [1.68, 3.36, 8.62], [0.0, 5.05, 10.22], [1.68, 3.37, 11.74], [0.0, 5.05, 13.37], [1.68, 3.37, 14.58], [0.0, 5.05, 17.36], [1.68, 3.37, 18.57], [0.0, 5.05, 20.2], [1.68, 3.37, 21.72], [0.0, 5.05, 23.35], [1.69, 3.36, 24.55], [6.73, 8.42, 7.41], [1.68, 6.73, 8.62], [0.0, 8.42, 10.22], [1.68, 6.73, 11.74], [0.0, 8.42, 13.37], [1.68, 6.73, 14.58], [0.0, 8.42, 17.36], [1.68, 6.73, 18.57], [0.0, 8.42, 20.2], [1.68, 6.73, 21.73], [0.01, 8.41, 23.34], [1.68, 6.73, 24.61], [3.36, 1.69, 7.41], [5.05, 10.1, 8.62], [3.37, 1.68, 10.22], [5.05, 0.0, 11.74], [3.37, 1.68, 13.37], [5.05, 0.0, 14.58], [3.37, 1.68, 17.36], [5.05, 0.0, 18.57], [3.37, 1.68, 20.2], [5.05, 10.1, 21.72], [3.38, 1.68, 23.35], [5.07, 0.01, 24.57], [3.36, 5.05, 7.41], [5.05, 3.36, 8.62], [3.37, 5.05, 10.22], [5.05, 3.37, 11.74], [3.37, 5.05, 13.37], [5.05, 3.37, 14.58], [3.37, 5.05, 17.36], [5.05, 3.37, 18.57], [3.37, 5.05, 20.2], [5.05, 3.37, 21.73], [3.36, 5.05, 23.35], [5.05, 3.37, 24.6], [3.36, 8.42, 7.41], [5.05, 6.73, 8.62], [3.37, 8.42, 10.22], [5.05, 6.73, 11.74], [3.37, 8.42, 13.37], [5.05, 6.73, 14.58], [3.37, 8.42, 17.36], [5.05, 6.73, 18.57], [3.37, 8.42, 20.2], [5.05, 6.73, 21.71], [3.36, 8.42, 23.36], [5.05, 6.73, 24.53], [3.79, 9.05, 40.66], [0.15, 1.99, 39.88], [4.86, 8.98, 38.73], [6.68, 0.03, 39.03], [6.45, 2.91, 37.4], [3.64, 10.05, 37.16], [0.22, 0.0, 35.62], [4.73, 0.34, 35.27], [6.5, 1.62, 34.0], [2.98, 0.86, 34.0], [4.73, 0.34, 32.74], [0.21, -0.0, 32.38], [3.63, -0.03, 30.81], [6.45, 2.89, 30.58], [4.86, 8.98, 29.26], [6.64, 0.12, 28.95], [0.12, 2.07, 28.04], [3.72, 9.09, 27.31], [2.1, 1.47, 40.66], [5.2, 4.51, 39.88], [3.18, 1.4, 38.73], [4.99, 2.55, 39.03], [4.77, 5.43, 37.4], [1.96, 2.47, 37.16], [5.27, 2.53, 35.62], [3.04, 2.87, 35.27], [4.82, 4.15, 34.0], [1.29, 3.39, 34.0], [3.04, 2.87, 32.74], [5.25, 2.52, 32.38], [1.92, 2.48, 30.86], [4.79, 5.41, 30.63], [3.16, 1.49, 29.31], [4.97, 2.64, 28.92], [5.17, 4.63, 28.12], [2.13, 1.59, 27.37], [0.42, 4.0, 40.66], [3.51, 7.04, 39.88], [1.49, 3.93, 38.73], [3.31, 5.08, 39.03], [3.09, 7.96, 37.4], [0.27, 5.0, 37.16], [3.58, 5.05, 35.62], [1.36, 5.39, 35.27], [3.14, 6.67, 34.0], [6.34, 5.91, 34.0], [1.36, 5.39, 32.74], [3.58, 5.05, 32.4], [0.26, 5.0, 30.86], [3.09, 7.95, 30.58], [1.49, 3.95, 29.3], [3.28, 5.15, 29.0], [3.45, 7.08, 28.07], [0.4, 4.13, 27.37], [5.47, 6.52, 40.66], [1.83, 9.56, 39.88], [6.54, 6.45, 38.73], [1.63, 7.6, 39.03], [1.4, 0.38, 37.4], [5.32, 7.52, 37.16], [1.9, 7.58, 35.62], [6.41, 7.92, 35.27], [1.45, 9.2, 34.0], [4.66, 8.43, 34.0], [6.41, 7.92, 32.74], [1.89, 7.57, 32.38], [5.28, 7.54, 30.86], [1.42, 0.36, 30.58], [6.55, 6.51, 29.36], [1.6, 7.68, 28.94], [1.79, 9.66, 28.1], [5.49, 6.69, 27.47]], "largest_force_eV_per_A": 0.06}, "run_times": ["structure search with the learned potential PET-MAD and D3 (144 atoms): 208 s on 16 vCPUs (AMD EPYC).", "r²SCAN+rVV10 relaxation of a slab in our DFT code, 7 runs (72 to 144 atoms): 37 to 968 s each on 16 vCPUs (AMD EPYC, Intel Xeon).", "r²SCAN+rVV10 single point of a slab in our DFT code, 3 runs (144 atoms): 235 to 410 s each on 60 vCPUs (AMD EPYC).", "r²SCAN+rVV10 single point of a slab in our DFT code, 4 runs (72 atoms): 73 to 112 s each on 16 vCPUs (AMD EPYC, Intel Xeon)."]}